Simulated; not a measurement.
{"formula": "La2Cu2O2SeS", "space_group": "P4mm", "property": "Seebeck coefficient against doping and temperature", "of": {"carriers": "holes"}, "method": {"name": "Boltzmann equation at a constant relaxation time, on r²SCAN's bands with spin–orbit coupling", "program": "The DFT code and BoltzTraP2 26.3.1", "known_error": "In our only tests with gaps over 1 eV in r²SCAN, on three oxides and TiCoSb, whose gaps reach 2.2 eV, it fell short of all 14 measured coefficients, typically by a third. Our checks add no k-points between the lines that a note describes, so a value can occasionally be off by several times what they show, above all where many bands cross near an edge, as in a supercell."}, "notes": ["Each mass is that of one parabolic band with as many holes and the same conductivity or Seebeck coefficient.", "The values without an axis are for grains of all orientations side by side.", "While one sign of carrier conducts, the coefficient depends on how the relaxation time changes with energy, and not on its length. The second set of values has scattering in proportion to the density of states, which in doped crystals missed measurements by more, nearly always falling short, and sometimes had the wrong sign.", "The highest power factor is sought among the dopings of 10¹⁷ to 10²¹ per cm³ that give the coefficient the carriers' own sign, and leave the Fermi level within 0.5 eV of the gap.", "Doping only moves the Fermi level in the static crystal's bands, which is crude at 10²¹ per cm³. Phonon drag and polarons are left out, and whether the crystal can be so doped or so heated isn't calculated.", "The remaining notes are on the crystal's structure and ground state.", "r²SCAN binds monovalent Cu in oxides too weakly against divalent Cu and the metal, by about 0.1 eV for each Cu atom in our test against measurement. So it makes Cu₂O unstable against CuO and Cu, though the real one is stable.", "r²SCAN puts Cu's and Ag's filled d levels too high, so such a compound's gap is typically 0.6 to 1.1 eV too narrow, and can close."], "values": {"net_doping_per_cm3": [1e+18, 1e+19, 1e+20, 1e+21], "seebeck_coefficient_microvolt_per_K": {"300 K": [566, 371, 198, 65], "600 K": [678, 480, 287, 113], "900 K": [729, 531, 334, 148]}, "seebeck_coefficient_with_scattering_by_density_of_states_microvolt_per_K": {"300 K": [460, 267, 109, 43], "600 K": [592, 395, 210, 76], "900 K": [662, 464, 271, 104]}, "seebeck_coefficient_by_axis_microvolt_per_K": {"a": {"300 K": [570, 375, 203, 67], "600 K": [682, 484, 290, 114], "900 K": [731, 533, 336, 149]}, "c": {"300 K": [528, 332, 151, 11], "600 K": [617, 419, 226, 68], "900 K": [686, 488, 293, 140]}}, "conductivity_over_relaxation_time_1e18_per_ohm_m_s": {"300 K": [0.024, 0.24, 2.3, 18], "600 K": [0.02, 0.2, 2.0, 17], "900 K": [0.017, 0.17, 1.7, 15]}, "conductivity_over_relaxation_time_by_axis_1e18_per_ohm_m_s": {"a": {"300 K": [0.033, 0.33, 3.1, 26], "600 K": [0.028, 0.28, 2.8, 24], "900 K": [0.025, 0.25, 2.5, 22]}, "c": {"300 K": [0.007, 0.068, 0.57, 1.9], "600 K": [0.0038, 0.038, 0.34, 1.7], "900 K": [0.0025, 0.025, 0.24, 1.6]}}, "undoped_seebeck_coefficient_microvolt_per_K": {"900 K": -374}, "undoped_seebeck_coefficient_with_scattering_by_density_of_states_microvolt_per_K": {"900 K": -860}, "undoped_seebeck_coefficient_by_axis_microvolt_per_K": {"a": {"900 K": -381}, "c": {"900 K": -212}}, "undoped_conductivity_over_relaxation_time_1e18_per_ohm_m_s": {"900 K": 7.5e-05}, "undoped_conductivity_over_relaxation_time_by_axis_1e18_per_ohm_m_s": {"a": {"900 K": 0.00011}, "c": {"900 K": 9e-06}}, "undoped_carriers_of_each_sign_per_cm3": {"900 K": 1400000000000000.0}, "fermi_level_below_the_valence_band_top_eV": {"300 K": [-0.09, -0.03, 0.04, 0.16], "600 K": [-0.27, -0.15, -0.02, 0.15], "900 K": [-0.46, -0.28, -0.1, 0.12]}, "conductivity_mass_in_electron_masses": {"300 K": [1.2, 1.2, 1.2, 1.5], "600 K": [1.4, 1.4, 1.4, 1.7], "900 K": [1.6, 1.6, 1.6, 1.9]}, "seebeck_mass_in_electron_masses": {"300 K": [1.8, 1.8, 2.0, 2.2], "600 K": [2.1, 2.1, 2.1, 2.1], "900 K": [2.1, 2.1, 2.1, 2.0]}, "highest_power_factor_over_relaxation_time_1e10_W_per_m_K2_s": {"300 K": 11, "600 K": 24, "900 K": 34}, "doping_at_that_power_factor_per_cm3": {"300 K": 3e+20, "600 K": 5e+20, "900 K": 7e+20}, "seebeck_coefficient_at_that_power_factor_microvolt_per_K": {"300 K": 129, "600 K": 162, "900 K": 172}, "gap_of_these_bands_eV": 1.85}, "structure": {"cell": {"a": 4.017, "c": 8.691}, "sites": [["La", "1a", 0, 0, 0], ["La", "1b", 0.5, 0.5, 0.2883], ["Cu", "2c", 0.5, 0, 0.6621], ["O", "2c", 0.5, 0, 0.1439], ["Se", "1a", 0, 0, 0.485], ["S", "1b", 0.5, 0.5, 0.8097]], "relaxed_in": "r²SCAN", "starting_structure": "a calculated one from the Materials Project"}, "ground_state": {"method": "r²SCAN", "program": "dft", "energy_above_hull_meV_per_atom": 1, "magnetic_order": "none"}, "notes_on_the_results": {"notes": ["The bands have a gap of 1.85 eV, against a gap of 1.88 eV without spin–orbit coupling. r²SCAN puts empty f bands too low and filled ones too high, so these results would be unreliable if the narrow f bands of La lay near a band edge, which this calculation doesn't tell.", "Within 0.3 eV of their top, the valence bands have maxima at Γ (one valley) and at Γ (one valley, 0.06 eV lower).", "The sums count the calculated bands' states within 1.2 eV of the band edges, with BoltzTraP2's limit on the Fermi function's argument (fd._FD_XMAX) set to 60. For the second set, our script finds the mean squared velocity at each energy in bins of 0.005 meV, on up to eight randomly shifted k-meshes.", "BoltzTraP2 interpolated the bands from 283 k-points that symmetry leaves distinct, and misses further points near the edges by about 1 meV. The crystal's lattice planes lie up to 8.7 Å apart, so each k-point near a band edge was put on a line of 12 across the zone, at right angles to those planes. As a check, the sums were repeated with lines of half as many, and with a Fourier series that is smoother from one line to the next, each time with other random shifts. That changes the given tables of Seebeck coefficients and conductivities by 1% or less, with a coefficient's size taken as at least 86 μV/K and at most 500.", "The undoped values hang on the gap, and the coefficient above all on the assumption that electrons and holes have the same relaxation time. At 900 K they hold only for a perfect crystal, since a real one's defects can outnumber so few carriers. At 300 and 600 K so few carriers cross the gap that they aren't given."]}, "run_times": {"this_property": ["r²SCAN+SOC single point with band energies, 3 runs (8 atoms, 64 k-points): from 11 s (bands at 40 k-points) to 16 s (bands at 50 k-points) on 16 vCPUs (AMD EPYC), summing to 42 s.", "r²SCAN+SOC single point with band energies (8 atoms, 64 k-points, bands at 166 k-points): 5.0 min on 4 vCPUs (Intel Xeon).", "BoltzTraP2, band interpolation and Boltzmann transport, 3 runs (8 atoms, 16 bands): from 23 s to 27 s (both of those: 283 irreducible k-points) on 4 vCPUs (AMD EPYC), summing to 75 s.", "BoltzTraP2, band interpolation and search for valleys (8 atoms, 16 bands, 123 irreducible k-points): 4 s on 4 vCPUs (Intel Xeon).", "Together these used 36 vCPU-minutes."]}}